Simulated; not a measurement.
{"formula": "La3RhPd2In2Sn", "space_group": "Amm2", "property": "orbital make-up of the electronic states", "method": {"name": "r²SCAN, with Löwdin's projections of the states", "program": "our DFT code", "known_error": "In our tests on 61 crystals, our DFT code and VASP agreed within 0.05 eV on a centre and 1 point on a share nine times in ten, but another choice of orbitals often changes a share by 10 to 60% of itself, and typically moves a centre by 0.1 eV, or by 0.3 for an early metal's d and 0.7 for a metal's p."}, "notes": ["Our DFT code projects the states on free atoms' orbitals, made orthogonal by Löwdin's method, and our own script averages over energy, so counts and shares are approximate.", "A shell's centre is the mean energy of the middle 80% of its filled states, over all its element's atoms, and its marks are the means around their 10% and 90% points. Its count includes its share of the bonds, so a formally empty shell has one too.", "Energies are from the Fermi level, and states are counted down to −12 eV, or −17 for La 5d, In 5s, In 5p, Sn 5s and Sn 5p. A shell may have gaps between its marks, so its centre is a mean and needn't be a level. Weight in a distant band can pull a mark far out, and the centre too.", "Densities of states are of both spins, and are converged to about 5%, except beside narrow peaks and in dips. Those at the Fermi level are averaged over about 0.1 eV, so beside a steep edge they take in its tail.", "The rest of the states lies in shells that aren't named, such as most elements' outer s, or in no orbital, as between the atoms. Most metals' empty p shells aren't projected on, so their neighbours' counts and shares take in part of that weight.", "The d shell of La is wide enough to take in part of the neighbours' states, so its weight in the filled states and at the Fermi level can be too high.", "The f shell of La is empty in the free atom, so its count is mixed in from other states, and its weight in the filled states and at the Fermi level depends much on the projection.", "These states are calculated without spin–orbit coupling, which would split In 5p and Sn 5p."], "structure": {"cell": {"a": 4.319, "b": 13.123, "c": 7.57}, "sites": [["La", "2a", 0, 0, 0], ["La", "4d", 0, 0.2039, 0.3827], ["Rh", "2a", 0, 0, 0.5811], ["Pd", "4e", 0.5, 0.1658, 0.0906], ["In", "4e", 0.5, 0.1196, 0.7096], ["Sn", "2b", 0.5, 0, 0.3489]], "relaxed_in": "r²SCAN", "starting_structure": "a calculated one from the Open Quantum Materials Database"}, "values": {"filled_shells": {"La 5d": {"electrons_per_atom": 2.1, "centre_eV": -2.23, "lower_mark_eV": -5.3, "upper_mark_eV": -0.3}, "La 4f": {"electrons_per_atom": 0.2, "centre_eV": -1.68, "lower_mark_eV": -3.7, "upper_mark_eV": -0.2}, "Rh 4d": {"electrons_per_atom": 8.4, "centre_eV": -2.2, "lower_mark_eV": -3.5, "upper_mark_eV": -1.1}, "Pd 4d": {"electrons_per_atom": 9.2, "centre_eV": -3.29, "lower_mark_eV": -3.8, "upper_mark_eV": -2.5}, "In 5s": {"electrons_per_atom": 1.1, "centre_eV": -5.52, "lower_mark_eV": -7.4, "upper_mark_eV": -1.9}, "In 5p": {"electrons_per_atom": 2.0, "centre_eV": -2.16, "lower_mark_eV": -5.2, "upper_mark_eV": -0.3}, "Sn 5s": {"electrons_per_atom": 1.3, "centre_eV": -7.56, "lower_mark_eV": -8.6, "upper_mark_eV": -3.5}, "Sn 5p": {"electrons_per_atom": 2.7, "centre_eV": -2.5, "lower_mark_eV": -4.8, "upper_mark_eV": -0.4}}, "states_at_the_fermi_level_per_eV_per_atom": 0.7, "mean_states_per_eV_per_atom_in_ranges_from_the_fermi_level": {"−1.5 to 0 eV": 0.6, "−0.3 to 0 eV": 0.64, "0 to 0.3 eV": 0.69, "0 to 1.5 eV": 0.57}, "shares_at_the_fermi_level_percent": {"La 5d": 40, "In 5p": 22, "Sn 5p": 10, "Rh 4d": 9, "La 4f": 6, "Pd 4d": 5, "In 5s": 1, "the rest": 8}, "states_at_the_fermi_level_per_eV_per_atom_of_its_element": {"La 5d": 0.83, "La 4f": 0.12, "Rh 4d": 0.57, "Pd 4d": 0.14, "In 5s": 0.03, "In 5p": 0.7, "Sn 5s": 0.025, "Sn 5p": 0.61}}, "ground_state": {"method": "r²SCAN", "program": "our DFT code", "energy_above_hull_meV_per_atom": 8, "magnetic_order": "none"}, "notes_on_the_results": {"notes": ["Within 1.5 eV of the Fermi level the density of states, per eV and atom and averaged over about 0.1 eV, is highest (0.98) at the upper end of that range. Within 1.5 eV of the Fermi level it is lowest (0.33) at −1.20 eV."]}, "run_times": {"this_property": ["Our DFT code, r²SCAN single point with density of states (9 atoms, 288 k-points, 1,500-point k-mesh for the density of states): 61 s on 16 vCPUs (AMD EPYC)."]}}